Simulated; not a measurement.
{"formula": "V12NiSi3", "space_group": "Pmmm", "property": "Bader charges", "method": {"name": "r²SCAN, with Bader's analysis of the density", "program": "our DFT code", "known_error": "In our tests on over 100 crystals, our DFT code's and VASP's mean charges of an element differed by 0.01 e in the median, and by about 0.3 e at most, in perchlorates, where our DFT code's match a calculation with all the electrons."}, "notes": ["Sites are numbered by element in the order of the structure's list, and are given only where an element's atoms differ by 0.05 e or more.", "A Bader charge is not an oxidation state: in a salt it's usually smaller, and in an alloy it also counts how the atoms share the space.", "Our own script averages the atoms' charges, and gives any maximum of the density on a bond between two like atoms of a non-metal or metalloid to those atoms.", "Electrons between the atoms, as in an electride, count as an atom's unless the density has a maximum there."], "caution": "The crystal's structure or ground state is in some doubt; see the notes after the results.", "structure": {"cell": {"a": 4.65, "b": 4.676, "c": 9.344}, "sites": [["V", "2m", 0, 0.2527, 0], ["V", "2n", 0, 0.2453, 0.5], ["V", "2s", 0.5, 0, 0.1175], ["V", "2s", 0.5, 0, 0.3695], ["V", "4x", 0.2483, 0.5, 0.2496], ["Ni", "1f", 0.5, 0.5, 0], ["Si", "1h", 0.5, 0.5, 0.5], ["Si", "2q", 0, 0, 0.2507]], "relaxed_in": "r²SCAN", "starting_structure": "a calculated one from the Alexandria database"}, "values": {"mean_charges_e": {"V": 0.5, "Ni": -1.48, "Si": -1.49}, "charges_of_unlike_sites_e": {"V1": 0.49, "V2": 0.52, "V3": 0.47, "V4": 0.5, "V5": 0.5}, "mean_basin_volumes_Å3": {"V": 11.2, "Ni": 15.8, "Si": 17.5}}, "ground_state": {"method": "r²SCAN", "program": "our DFT code", "energy_above_hull_meV_per_atom": 8, "magnetic_order": "antiferromagnetic", "kind_of_order_is_decided_in_this_method": false}, "notes_on_the_results": {"notes": ["The remaining notes are on the crystal's structure and ground state.", "The magnetic order is undecided, since the lowest states are too close to rank with confidence. DFT often gives a metal weak moments that the real one lacks, so this one's may not be real."]}, "run_times": {"this_property": ["Our DFT code, r²SCAN single point with Bader charges (32 atoms, 256 k-points, spin-polarised): 3.8 min on 16 vCPUs (AMD EPYC)."]}}